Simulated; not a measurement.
{"formula": "CsEuS2", "space_group": "P6_3/mmc", "property": "plasma frequency and Fermi velocity", "method": {"name": "r²SCAN+rVV10", "program": "The DFT code and BoltzTraP2 26.3.1", "known_error": "In our tests on 28 metals, its plasma frequencies missed the measured ones by 13% in the median and were mostly too high, most of all in the magnets Fe and FeSn, at 1.7 and 2.6 times the measured."}, "notes": ["BoltzTraP2 interpolated the bands from 8100 irreducible k-points. The sums over the Fermi surface are at 300 K, without spin–orbit coupling. The plasma frequency is Drude's, unscreened. All electrons are taken to have one mean free path λ, which isn't calculated. Correlations that make electrons heavier are left out.", "These are the figures of the magnetic order that is given, and can change much with that order.", "The remaining notes are on the crystal's structure and ground state.", "r²SCAN can make the volume of a compound of divalent Eu 5% too small. It also binds trivalent Eu too weakly, by about 0.6 eV for each Eu atom beyond its usual error, in our test against measurement."], "caution": "Some of these results are doubtful; see the notes after them.", "values": {"plasma_frequency_eV": 1.15, "rms_fermi_velocity_1e5_m_per_s": 1.4, "resistivity_times_mean_free_path_1e-16_ohm_m2": 65.4, "lowest_plasma_frequency_eV": 0.36, "highest_plasma_frequency_eV": 1.39, "resistivity_times_mean_free_path_along_best_axis_1e-16_ohm_m2": 47.2, "resistivity_times_mean_free_path_along_worst_axis_1e-16_ohm_m2": 283, "spin_polarisation_of_current_percent": 100}, "structure": {"cell": {"a": 4.201, "c": 15.834}, "sites": [["Cs", "2c", "1/3", "2/3", 0.25], ["Eu", "2a", 0, 0, 0], ["S", "4f", "1/3", "2/3", 0.5917]], "relaxed_in": "r²SCAN+rVV10", "starting_structure": "a calculated one from the Materials Project"}, "ground_state": {"method": "r²SCAN+rVV10", "program": "dft", "energy_above_hull_meV_per_atom": 28, "magnetic_order": "ferromagnetic", "kind_of_order_is_decided_in_this_method": false}, "notes_on_the_results": {"notes": ["The plasma frequency is 1.39 eV in the ab plane and 0.36 along c, with a root mean square of 1.15.", "The resistivity times λ is 47.2 × 10⁻¹⁶ Ω m² in the ab plane and 283 along c, with a harmonic mean of 65.4.", "The mean plasma frequency is 1.15 eV for the majority spin and 0.00 eV for the minority spin, which add in squares. In these sums the two spins have 0.78 and 0.00 states per eV and atom. With one relaxation time, the current's spin polarisation is 100%, in favour of the majority spin.", "r²SCAN+rVV10 puts europium's filled 4f states too high, so the real crystal may be a semiconductor, with no Fermi surface.", "The remaining notes are on the crystal's structure and ground state.", "Its Eu has a moment of about 6 μB, which marks it as trivalent, or nearly so. The real trivalent ion has no moment in its ground state, since its orbital moment, which is left out here, cancels its spin. r²SCAN+rVV10 also puts its one empty majority-spin 4f level at or just above the Fermi level, which closes any real gap or makes it far too narrow.", "The magnetic order is undecided, since the lowest states are too close to rank with confidence.", "r²SCAN puts europium's filled 4f states too high, which often closes a gap, and then makes its magnetic order unreliable. In that functional the crystal's electrons nearly fill whole bands, so the real one may well be a semiconductor.", "r²SCAN+rVV10 can choose the wrong magnetic order in a metal."]}, "run_times": {"this_property": ["r²SCAN+rVV10 single point with band energies, 28 runs (8 atoms, 576 k-points, spin-polarised): from 15 s (bands at 32 k-points) to 39 s (bands at 737 k-points) on 16 vCPUs (AMD EPYC), summing to 14 min.", "BoltzTraP2, band interpolation and Boltzmann transport, 6 runs (8 atoms, 6 bands): from 3 s (32 irreducible k-points) to 84 s (3,069 irreducible k-points) on 4 vCPUs (Intel Xeon), summing to 2.0 min.", "BoltzTraP2, band interpolation and Boltzmann transport (8 atoms, 6 bands, 8,100 irreducible k-points): 8.7 min on 32 vCPUs (AMD EPYC).", "Together these used 8.5 vCPU-hours."]}}